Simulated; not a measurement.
{"formula": "YGe2NbO8", "space_group": "I-4m2", "property": "elastic stiffness", "method": {"name": "r²SCAN, from the stresses under strains of about 1% with the atoms relaxed, at 0 K", "program": "dft", "known_error": "In our tests of r²SCAN on semiconductors and insulators without moments, the bulk modulus was typically 6% from the measured one (167 crystals), and the shear modulus 4%, mostly too high (57)."}, "notes": ["The constants are the independent ones, in Voigt's notation, with x along a and y in the plane of a and b.", "The first three moduli are a polycrystal's, as Hill's means of Reuss's and Voigt's bounds, and they give the sound speeds and the Debye temperature. The hydrostatic bulk modulus is a single crystal's, in the limit of zero pressure. The minimum conductivity is Cahill's estimate of what vibrations alone would carry in the same solid fully disordered, at high temperature, and isn't the crystal's.", "An elastically stable crystal can still have unstable vibrations.", "The remaining notes are on the crystal's structure and ground state.", "In a wide-gap oxide of Ti, V, Nb, Ta, Mo or W, the gap in r²SCAN is typically 0 to 15% below the measured edge of absorption, by our tests."], "structure": {"cell": {"a": 6.78, "c": 6.218}, "sites": [["Y", "2a", 0, 0, 0], ["Ge", "2b", 0, 0, 0.5], ["Ge", "2c", 0, 0.5, 0.25], ["Nb", "2d", 0, 0.5, 0.75], ["O", "8i", 0.1988, 0, 0.3193], ["O", "8i", 0.3242, 0, 0.9543]], "relaxed_in": "r²SCAN", "starting_structure": "a calculated one from the Alexandria database"}, "values": {"bulk_modulus_GPa": 199, "shear_modulus_GPa": 84.8, "young_modulus_GPa": 223, "poisson_ratio": 0.31, "elastically_stable": true, "elastic_constants_GPa": {"C11": 351, "C12": 69.3, "C13": 133, "C33": 448, "C44": 79.9, "C66": 38.2}, "density_g_per_cm3": 5.29, "hydrostatic_bulk_modulus_GPa": 195, "bulk_modulus_bounds_GPa": [195, 202], "shear_modulus_bounds_GPa": [75.5, 94.0], "universal_anisotropy_index": 1.3, "bulk_over_shear_modulus": 2.34, "young_moduli_along_x_y_z_GPa": [309, 309, 364], "linear_compressibilities_along_x_y_z_per_TPa": [2.06, 2.06, 1.01], "longitudinal_sound_speed_km_per_s": 7.68, "transverse_sound_speed_km_per_s": 4.0, "mean_sound_speed_km_per_s": 4.48, "debye_temperature_K": 584, "minimum_lattice_thermal_conductivity_W_per_m_K": 1.7}, "ground_state": {"method": "r²SCAN", "program": "dft", "energy_above_hull_meV_per_atom": 117, "magnetic_order": "none"}, "run_times": {"this_property": ["r²SCAN relaxation in a fixed cell for the elastic constants, 2 runs (12 atoms, 5×5×5 k-mesh, 6 steps): 13 to 15 s each on 16 vCPUs (AMD EPYC).", "r²SCAN relaxation in a fixed cell for the elastic constants, 3 runs (12 atoms, 5×5×5 k-mesh): from 10 s (1 step) to 13 s (3 steps) on 4 vCPUs (AMD EPYC), summing to 35 s.", "Together these used 9.8 vCPU-minutes."]}}